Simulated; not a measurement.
{"material": "Pnnm NiSb₂(010) on Cmcm TiSi₂(021)", "family": "joints between two conductors", "design": {"substrate": "TiSi2 Cmcm", "film": "NiSb2", "fit": 1}, "method": "One abrupt interface between two stoichiometric slabs in vacuum, at 0 K, with the film strained to the substrate. Indices are on the axes of each space group's standard setting. Each crystal was relaxed beforehand in r²SCAN+rVV10 in VASP. The learned potential PET-MAD ranked its faces and endings, and with D3 chose the arrangement, and but for magnetic metals and some other magnets set the film's thinning and inner displacements and each slab's far face, which DFT holds as they are. r²SCAN+rVV10 in our DFT code (PAW, 480 eV, dipole correction) relaxed up to 6 Å on each side of the interface, and the same atoms of each slab alone, for up to three pairs of endings. The values are those of the pair with the highest work of separation less the cost of its two cuts, which is the potential's less what the bare slabs gain in DFT.", "check_against_measurements": {"summary": "The works were compared with published values for 30 pairs. The 6 pairs of solid elements, whose values rest on estimated surface energies, were 0.27 J/m² off (root mean square), but the 24 of a metal on a carbide, nitride or boride, mostly measured as liquid drops and then raised by 28% (the median by which the solid metals' calculated surface energies exceed their liquids' measured surface tensions), were 1.3 J/m² too high on average, and their differences hardly beat predicting none (1.15 against 1.26 J/m²). The work functions of 41 faces, nearly all of elements, were 0.31 eV off, and 0.11 eV too low on average. Works between other compounds, and the distance, are unchecked. About a fifth of the library was added after this comparison: most of its magnets, ordered alloys and semimetals, every crystal of over 24 atoms, and those with Pr, Nd or a noble gas.", "properties": {"work of separation": {"bar": "missed, with an error in a change of 1.18 J/m², against a bar of 0.45 and 1.44 for predicting no change", "least_change_taken_as_resolved": "1.45 J/m²"}, "contact potential": {"bar": "missed, with an error in a change of 0.41 eV, against a bar of 0.30 and 0.82 for predicting no change", "least_change_taken_as_resolved": "0.45 eV"}}}, "warnings": ["Nothing tests how far the two crystals would react in time, or whether this interface could be grown. Other faces, endings or oxygen contents can give very different values."], "substrate": {"formula": "TiSi2", "space_group": "Cmcm", "lattice_lengths_A": [3.522, 13.501, 3.563], "face": "(021)", "cells_in_the_ending": 1, "outer_planes_before_relaxing": "Si, Si at 0.4 Å, Ti₂ at 1.2 Å, Si at 1.9 Å", "on_the_relaxed_bare_face": "each element's outermost atom lies at a depth of 0.0 Å for Si and 1.0 Å for Ti", "bare_work_function_eV": 4.9}, "film": {"formula": "NiSb2", "space_group": "Pnnm", "lattice_lengths_A": [5.172, 6.294, 3.848], "face": "(010)", "cells_in_the_ending": 1, "outer_planes_before_relaxing": "Sb, Ni at 0.9 Å, Sb at 1.8 Å", "on_the_relaxed_bare_face": "each element's outermost atom lies at a depth of 0.0 Å for Sb and 1.0 Å for Ni", "note": "The lattice lengths are the unstrained crystal's, and the bare levels the strained film's.", "bare_work_function_eV": 4.62}, "fit": "4 cells of NiSb₂(010) on 3 of TiSi₂(021), with [10-2] along [31-2], in 80.7 Å² and 120 atoms; the film is strained by +2.2% and −0.8% in the plane and −0.4% along its normal", "values": {"work_of_separation_J_per_m2": 1.63, "shortest_distance_across_A": 2.28, "contact_potential_eV": -0.28}, "standard_errors": {}, "definitions": {"work_of_separation_J_per_m2": "The energy to part the interface into two relaxed slabs, with the film still strained.", "shortest_distance_across_A": "The shortest distance between an atom of the substrate and one of the film.", "contact_potential_eV": "The film's work function less the substrate's, on the bare faces that join."}, "search": ["the learned potential PET-MAD, with D3's dispersion, relaxed 32 placings, and has a work of separation of 1.80 J/m² for this one", "TiSi₂ ends, before relaxing and in one cell of its face, in Si, Si at 0.4 Å, Ti₂ at 1.2 Å, Si at 1.9 Å", "NiSb₂ ends, before relaxing and in one cell of its face, in Sb, Ni at 0.9 Å, Sb at 1.8 Å"], "other_endings": [], "bonding": "shortest distance across 2.28 Å (Ni–Si, the film's atom first); contacts within 1.17 times their covalent radii and 0.7 Å of both atoms' shortest: Ni–Si 5.0 per nm² at 2.28–2.42 Å, Sb–Si 5.0 per nm² at 2.57–2.91 Å, Sb–Ti 6.2 per nm² at 2.75–3.27 Å", "structure": {"cell_A": [[5.284, 7.633, 0.0], [-5.284, 7.633, 0.0], [0.0, 0.0, 38.4]], "symbols": "Si Si Ti Ti Si Si Si Si Ti Ti Si Si Si Si Ti Ti Si Si Si Si Ti Ti Si Si Si Si Ti Ti Si Si Si Si Ti Ti Si Si Si Si Ti Ti Si Si Si Si Ti Ti Si Si Si Si Ti Ti Si Si Si Si Ti Ti Si Si Si Si Ti Ti Si Si Si Si Ti Ti Si Si Sb Ni Sb Sb Ni Sb Sb Ni Sb Sb Ni Sb Sb Ni Sb Sb Ni Sb Sb Ni Sb Sb Ni Sb Sb Ni Sb Sb Ni Sb Sb Ni Sb Sb Ni Sb Sb Ni Sb Sb Ni Sb Sb Ni Sb Sb Ni Sb", "substrate_atoms": 72, "positions_from_the_learned_potential_A": [[1.76, 10.29, 7.09], [-3.52, 6.15, 7.45], [-0.0, 8.67, 8.14], [-0.0, 11.91, 8.37], [0.0, 14.5, 8.97], [1.76, 10.08, 9.4], [1.76, 12.31, 10.19], [0.0, 7.74, 10.59], [-0.0, 10.3, 11.27], [-0.0, 13.61, 11.53], [1.76, 8.54, 12.15], [1.76, 11.66, 12.52], [-3.52, 6.25, 13.36], [0.01, 9.37, 13.72], [0.01, 11.93, 14.36], [-0.01, 15.23, 14.64], [1.78, 10.15, 15.28], [-3.53, 5.62, 15.67], [0.06, 7.85, 16.49], [0.07, 10.99, 16.88], [-0.02, 13.59, 17.5], [1.79, 9.25, 17.77], [1.71, 11.83, 18.53], [-3.61, 7.61, 18.93], [-1.76, 10.29, 7.09], [3.52, 6.15, 7.45], [-3.52, 8.67, 8.14], [1.76, 4.28, 8.37], [1.76, 6.87, 8.97], [-1.76, 10.08, 9.4], [-1.76, 12.31, 10.19], [-3.52, 7.74, 10.59], [1.76, 2.67, 11.27], [1.76, 5.97, 11.53], [-1.76, 8.54, 12.15], [-1.76, 11.66, 12.52], [3.52, 6.25, 13.36], [-3.52, 9.36, 13.72], [1.76, 4.3, 14.34], [1.77, 7.59, 14.61], [-1.74, 10.18, 15.26], [3.52, 5.62, 15.67], [-3.52, 7.8, 16.53], [1.72, 3.32, 16.82], [1.76, 5.95, 17.46], [-1.74, 9.19, 17.61], [-1.77, 11.7, 18.19], [3.57, 7.61, 18.8], [-0.0, 2.65, 7.09], [-0.0, 6.15, 7.45], [3.52, 8.67, 8.14], [-1.76, 4.28, 8.37], [-1.76, 6.87, 8.97], [-0.0, 2.44, 9.4], [-0.0, 4.68, 10.19], [3.52, 7.74, 10.59], [-1.76, 2.67, 11.27], [-1.76, 5.97, 11.53], [-0.0, 0.9, 12.15], [-0.0, 4.03, 12.52], [0.0, 6.25, 13.36], [3.52, 9.37, 13.71], [-1.77, 4.3, 14.35], [-1.75, 7.6, 14.64], [-0.03, 2.54, 15.24], [0.01, 5.62, 15.65], [3.49, 7.86, 16.48], [-1.79, 3.43, 16.89], [-1.73, 5.99, 17.46], [-0.01, 1.58, 17.61], [0.05, 4.18, 18.32], [0.0, 7.56, 18.81], [-4.52, 7.48, 31.31], [-0.46, 13.21, 30.22], [3.21, 7.48, 29.72], [0.77, 13.21, 28.12], [2.24, 7.49, 27.29], [3.72, 5.58, 26.43], [-4.24, 7.5, 25.06], [-0.37, 13.21, 24.2], [3.45, 7.5, 23.23], [0.79, 13.14, 21.92], [1.77, 7.37, 20.22], [3.65, 5.5, 20.34], [0.76, 11.3, 31.31], [-0.46, 9.39, 30.22], [-2.07, 11.3, 29.72], [0.77, 9.4, 28.12], [2.24, 3.67, 27.29], [-1.56, 9.4, 26.43], [1.11, 11.28, 25.02], [-0.35, 9.36, 24.14], [-1.86, 11.29, 23.47], [0.79, 9.3, 21.71], [2.19, 3.72, 21.36], [-1.77, 9.49, 20.34], [0.76, 7.48, 31.31], [-0.46, 5.57, 30.22], [-2.07, 7.48, 29.72], [0.77, 5.58, 28.12], [-3.04, 7.49, 27.29], [-1.56, 5.58, 26.43], [1.15, 7.47, 24.97], [-0.43, 5.6, 24.14], [-1.91, 7.51, 23.37], [0.67, 5.62, 21.82], [-3.16, 7.49, 21.19], [-1.73, 5.67, 20.22], [0.76, 3.67, 31.31], [-0.46, 1.76, 30.22], [-2.07, 3.67, 29.72], [0.77, 1.76, 28.12], [2.24, 11.31, 27.29], [3.72, 9.4, 26.43], [1.03, 3.71, 25.07], [-0.44, 1.79, 24.2], [-1.93, 3.68, 23.24], [0.77, 1.78, 22.02], [2.15, 11.25, 20.83], [-1.15, 2.33, 20.02]], "relaxed_positions_A": [[1.76, 10.29, 7.09], [-3.52, 6.15, 7.45], [-0.0, 8.67, 8.14], [-0.0, 11.91, 8.37], [0.0, 14.5, 8.97], [1.76, 10.08, 9.4], [1.76, 12.31, 10.19], [0.0, 7.74, 10.59], [-0.0, 10.3, 11.27], [-0.0, 13.61, 11.53], [1.76, 8.54, 12.15], [1.76, 11.66, 12.52], [-3.52, 6.25, 13.36], [0.01, 9.38, 13.74], [0.01, 11.96, 14.37], [0.01, 15.23, 14.67], [1.78, 10.19, 15.32], [-3.52, 5.65, 15.7], [0.04, 7.84, 16.54], [0.06, 11.03, 16.95], [-0.03, 13.64, 17.54], [1.79, 9.28, 17.79], [1.69, 11.85, 18.62], [-3.58, 7.64, 19.0], [-1.76, 10.29, 7.09], [3.52, 6.15, 7.45], [-3.52, 8.67, 8.14], [1.76, 4.28, 8.37], [1.76, 6.87, 8.97], [-1.76, 10.08, 9.4], [-1.76, 12.31, 10.19], [-3.52, 7.74, 10.59], [1.76, 2.67, 11.27], [1.76, 5.97, 11.53], [-1.76, 8.54, 12.15], [-1.76, 11.66, 12.52], [3.52, 6.25, 13.36], [-3.52, 9.37, 13.75], [1.76, 4.33, 14.36], [1.76, 7.6, 14.65], [-1.74, 10.19, 15.29], [3.53, 5.66, 15.69], [-3.52, 7.8, 16.59], [1.72, 3.36, 16.88], [1.75, 5.99, 17.49], [-1.75, 9.23, 17.67], [-1.78, 11.74, 18.28], [3.55, 7.58, 18.8], [-0.0, 2.65, 7.09], [-0.0, 6.15, 7.45], [3.52, 8.67, 8.14], [-1.76, 4.28, 8.37], [-1.76, 6.87, 8.97], [-0.0, 2.44, 9.4], [-0.0, 4.68, 10.19], [3.52, 7.74, 10.59], [-1.76, 2.67, 11.27], [-1.76, 5.97, 11.53], [0.0, 0.9, 12.15], [0.0, 4.03, 12.52], [0.0, 6.25, 13.36], [3.52, 9.38, 13.74], [-1.77, 4.33, 14.37], [-1.76, 7.61, 14.67], [-0.02, 2.55, 15.28], [0.0, 5.64, 15.68], [3.5, 7.91, 16.48], [-1.8, 3.47, 16.97], [-1.71, 6.03, 17.54], [-0.0, 1.61, 17.68], [0.06, 4.18, 18.43], [0.03, 7.59, 18.88], [-4.59, 7.51, 31.36], [-0.53, 13.23, 30.28], [3.15, 7.51, 29.77], [0.71, 13.24, 28.17], [2.18, 7.51, 27.34], [3.66, 5.61, 26.48], [-4.29, 7.53, 25.13], [-0.42, 13.22, 24.28], [3.42, 7.51, 23.31], [0.8, 13.18, 22.06], [1.81, 7.46, 20.3], [3.72, 5.54, 20.4], [0.7, 11.33, 31.36], [-0.53, 9.42, 30.28], [-2.13, 11.33, 29.77], [0.71, 9.42, 28.17], [2.18, 3.7, 27.34], [-1.62, 9.42, 26.48], [1.08, 11.31, 25.08], [-0.4, 9.4, 24.22], [-1.89, 11.33, 23.48], [0.74, 9.36, 21.85], [2.15, 3.76, 21.34], [-1.77, 9.49, 20.4], [0.7, 7.51, 31.36], [-0.53, 5.6, 30.28], [-2.13, 7.51, 29.77], [0.71, 5.61, 28.17], [-3.11, 7.51, 27.34], [-1.62, 5.61, 26.48], [1.11, 7.5, 25.04], [-0.45, 5.63, 24.22], [-1.94, 7.53, 23.45], [0.66, 5.67, 21.9], [-3.16, 7.53, 21.28], [-1.74, 5.72, 20.29], [0.7, 3.69, 31.36], [-0.53, 1.78, 30.28], [-2.13, 3.69, 29.77], [0.71, 1.79, 28.17], [2.18, 11.33, 27.34], [3.66, 9.42, 26.48], [1.01, 3.72, 25.11], [-0.48, 1.81, 24.25], [-1.94, 3.71, 23.32], [0.73, 1.82, 22.06], [2.13, 11.31, 20.94], [-1.34, 2.2, 20.09]], "largest_force_eV_per_A": 0.024}, "run_times": ["structure search with the learned potential PET-MAD and D3 (120 atoms): 225 s on 16 vCPUs (AMD EPYC).", "r²SCAN+rVV10 relaxation of a slab in our DFT code, 3 runs (48 to 120 atoms): 31 to 196 s each on 16 vCPUs (AMD EPYC, Intel Xeon).", "r²SCAN+rVV10 single point of a slab in our DFT code, 3 runs (48 to 120 atoms): 38 to 269 s each on 16 vCPUs (AMD EPYC)."]}